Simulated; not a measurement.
{"formula": "Ti3Zn3C", "space_group": "Fd-3m", "property": "electric field gradients and quadrupole couplings", "method": {"name": "r²SCAN", "program": "dft", "known_error": "In our tests on 74 crystals, none a known magnet or with a U, 83 quadrupole couplings lay typically 10% from the measured ones, but small ones can be far off, and in four salts with nearly degenerate d orbitals Fe's Mössbauer splittings were mostly 1.6 to 3 times too large."}, "notes": ["The gradients are for atoms at rest. Vzz is the tensor's principal value of largest size. A coupling is the size of eQVzz/h, for the isotope's tabulated quadrupole moment Q (Stone, IAEA, INDC(NDS)-0833, 2021). A site's number counts its element's sites in the structure's order.", "The gradients are those of the magnetic state, whose order, uneven filling of the orbitals or slight distortion can give a site a gradient or an asymmetry that the structure's symmetry forbids. Where it makes a site's atoms differ, the largest is given. An NQR line leaves out the hyperfine field of that order, which would split it."], "caution": "Some of these results are doubtful; see the notes after them.", "values": {"sites": {"Ti": {"Vzz_1e21_V_per_m2": -7.43, "asymmetry": 0.13, "isotope": "49Ti", "quadrupole_coupling_size_MHz": 44.4, "highest_NQR_line_MHz": 9.49}, "Zn1": {"Vzz_1e21_V_per_m2": 1.13, "asymmetry": 0.0, "Vzz_axis": "along ⟨111⟩", "isotope": "67Zn", "quadrupole_coupling_size_MHz": 3.34, "highest_NQR_line_MHz": 1.0}, "Zn2": {"Vzz_1e21_V_per_m2": -0.4, "asymmetry": 0.0, "Vzz_axis": "along ⟨111⟩", "isotope": "67Zn", "quadrupole_coupling_size_MHz": 1.18, "highest_NQR_line_MHz": 0.354}, "C": {"Vzz_1e21_V_per_m2": -0.27, "asymmetry": 0.0}}}, "structure": {"origin_choice": 2, "cell": {"a": 11.499}, "sites": [["Ti", "48f", 0.4417, 0.125, 0.125], ["Zn", "16c", 0, 0, 0], ["Zn", "32e", 0.2088, 0.2088, 0.2088], ["C", "16d", 0.5, 0.5, 0.5]], "relaxed_in": "r²SCAN", "starting_structure": "a calculated one from the Materials Project"}, "ground_state": {"method": "r²SCAN", "program": "dft", "energy_above_hull_meV_per_atom": 0, "magnetic_order": "ferromagnetic"}, "notes_on_the_results": {"notes": ["At Ti and C, a coarser mesh of k-points may change the gradient by up to a quarter, or by 0.04 × 10²¹ V/m² where it is small.", "The remaining notes are on the crystal's structure and ground state.", "DFT often gives a metal weak moments that the real one lacks, so this one's may not be real."]}, "run_times": {"this_property": ["r²SCAN single point with electric field gradients, 2 runs (28 atoms, spin-polarised): 15 s (5×5×5 k-mesh) and 38 s (7×7×7 k-mesh) on 16 vCPUs."]}}